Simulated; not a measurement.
{"formula": "Ti4Ta2WMo2", "space_group": "P-1", "property": "plasma frequency and Fermi velocity", "method": {"name": "r²SCAN", "program": "The DFT code and BoltzTraP2 26.3.1", "known_error": "In our tests on 28 metals, its plasma frequencies missed the measured ones by 13% in the median and were mostly too high, most of all in the magnets Fe and FeSn, at 1.7 and 2.6 times the measured."}, "notes": ["BoltzTraP2 interpolated the bands from 5714 irreducible k-points. The sums over the Fermi surface are at 300 K, without spin–orbit coupling. The plasma frequency is Drude's, unscreened. All electrons are taken to have one mean free path λ, which isn't calculated. Correlations that make electrons heavier are left out."], "structure": {"cell": {"a": 5.313, "b": 5.312, "c": 5.321, "alpha": 93.69, "beta": 93.84, "gamma": 93.47}, "sites": [["Ti", "2i", 0.2397, 0.5649, 0.9066], ["Ti", "2i", 0.435, 0.094, 0.7629], ["Ta", "2i", 0.0987, 0.7634, 0.4339], ["W", "1a", 0, 0, 0], ["Mo", "2i", 0.3293, 0.3321, 0.3326]], "relaxed_in": "r²SCAN", "starting_structure": "a calculated one from the Alexandria database"}, "values": {"plasma_frequency_eV": 4.05, "rms_fermi_velocity_1e5_m_per_s": 3.37, "resistivity_times_mean_free_path_1e-16_ohm_m2": 11.2, "lowest_plasma_frequency_eV": 3.6, "highest_plasma_frequency_eV": 4.77, "resistivity_times_mean_free_path_along_best_axis_1e-16_ohm_m2": 8.36, "resistivity_times_mean_free_path_along_worst_axis_1e-16_ohm_m2": 13.8}, "ground_state": {"method": "r²SCAN", "program": "dft", "energy_above_hull_meV_per_atom": 43, "magnetic_order": "none"}, "notes_on_the_results": {"notes": ["The plasma frequency is 4.77 eV at 8° from [111], 3.67 at 19° from [01−1] and 3.60 at 13° from [1−10], with a root mean square of 4.05. On their own k-mesh, these sums have 0.92 states per eV and atom at the Fermi level.", "The resistivity times λ is 8.36 × 10⁻¹⁶ Ω m² at 7° from [111], 13.0 at 17° from [11−1] and 13.8 at 8° from [1−10], with a harmonic mean of 11.2."]}, "run_times": {"this_property": ["r²SCAN single point with band energies, 11 runs (9 atoms, 320 k-points): from 17 s (bands at 271 k-points) to 39 s (bands at 1,429 k-points) on 16 vCPUs (AMD EPYC), summing to 5.2 min.", "BoltzTraP2, band interpolation and Boltzmann transport, 3 runs (9 atoms): from 3 s (8 bands, 271 irreducible k-points) to 21 s (9 bands, 1,990 irreducible k-points) on 4 vCPUs (AMD EPYC), summing to 29 s.", "BoltzTraP2, band interpolation and Boltzmann transport (9 atoms, 9 bands, 5,714 irreducible k-points): 67 s on 32 vCPUs (Intel Xeon).", "Together these used 2.0 vCPU-hours."]}}